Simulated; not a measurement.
{"formula": "InTaO4", "space_group": "Pbcn", "property": "band gap", "method": {"name": "HSE06, without phonons or spin–orbit coupling, but for the values that name the coupling", "program": "dft"}, "notes": ["HSE06's band edges were sought on its k-mesh, at points where the ground state's bands lie at or near their edges, and where its own levels pointed to a narrower gap. So a place that symmetry doesn't fix is usually taken from those bands, and is only rough.", "The change that spin–orbit coupling makes to the gap is from HSE06 made self-consistent with it.", "Coordinates of k are in the reciprocal axes of the conventional cell."], "caution": "The crystal's structure or ground state is in some doubt; see the notes after the results.", "values": {"band_gap_eV": 4.77, "gap_type": "indirect, but nearly direct", "valence_top_at": "near k = (0.32, 0, 0)", "conduction_bottom_at": "Γ", "least_direct_gap_eV": 4.78, "least_direct_gap_at": "Γ", "band_gap_with_spin_orbit_eV": 4.76, "least_direct_gap_with_spin_orbit_eV": 4.77}, "structure": {"cell": {"a": 4.559, "b": 12.374, "c": 5.072}, "sites": [["In", "4c", 0, 0.0704, 0.25], ["Ta", "4c", 0, 0.3246, 0.25], ["O", "8d", 0.2377, 0.1995, 0.0624], ["O", "8d", 0.2438, 0.4335, 0.097]], "relaxed_in": "r²SCAN", "starting_structure": "a guess, made by putting other elements into another crystal's structure, and relaxing or resizing it with learned potentials"}, "ground_state": {"method": "r²SCAN", "program": "dft", "energy_above_hull_meV_per_atom": 100, "band_gap_eV": 3.67, "band_gap_with_spin_orbit_eV": 3.66, "magnetic_order": "none"}, "notes_on_the_results": {"notes": ["The remaining notes are on the crystal's structure and ground state.", "The crystal lies 100 meV per atom above another structure of this formula, a measured one (COD 4329321) in space group P2/c."], "on_the_method": {"known_error": "In our tests on 35 oxides of early transition metals to which it gave over 4 eV, HSE06's gap was always wider than the measured one, mostly an edge of absorption, by 1.0 eV on average."}}, "run_times": {"this_property": ["HSE06 single point with band energies, 2 runs (24 atoms, 18 k-points): 14 s (bands at 1 k-point) and 19 s (bands at 8 k-points) on 16 vCPUs (AMD EPYC).", "HSE06+SOC single point with band energies (24 atoms, 18 k-points, bands at 1 k-point): 49 s on 32 vCPUs (AMD EPYC).", "Together these used 35 vCPU-minutes."]}}